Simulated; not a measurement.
{"formula": "SiSeS", "space_group": "C2/m", "property": "point defect", "of": {"defect": "P on Si's site"}, "method": {"name": "HSE06 supercell at one k-point, with the atoms held where r²SCAN+rVV10 left them after a search in PBEsol, and corrected for its size", "program": "VASP 6.6.1, with our DFT code for the band gap and the permittivities, and pydefect 0.10.1 for the correction", "known_error": "Twenty donors' levels were 0.13 eV from measured ones on average, but the eight deeper than 0.1 eV were 0.3 off and the worst 1.2."}, "notes": ["Charges from +1 to −1 were calculated, in a supercell of 48 atoms whose images lie 11.4 Å apart. There, at one mean-value k-point, away from Γ, VASP relaxed eleven defect structures with PBEsol, and then, with r²SCAN+rVV10, the best at each charge that the defect held. A relaxation stops, often at its first step in the second functional, once it is predicted to gain under 4 meV more in the first or 8 meV in the second, and that gain is counted. One that runs out of steps may have up to 50 meV left. The size correction (after Kumagai and Oba) uses a static permittivity of 3.7 to 8.4 by axis.", "Only the nearest neighbours are listed, so longer bonds may be left out.", "The remaining notes are on the crystal's structure and ground state.", "The gap in r²SCAN+rVV10 is typically 20 to 30% too narrow, by our tests."], "caution": "Some of these results are doubtful; see the notes after them.", "values": {"host_band_gap_eV": 3.14, "stable_charges": [1, 0, -1], "transition_levels": [{"charges": "+1/0", "above_valence_band_eV": 1.7, "below_conduction_band_eV": 1.44}, {"charges": "0/-1", "above_valence_band_eV": 1.99, "below_conduction_band_eV": 1.15}]}, "structure": {"cell": {"a": 11.296, "b": 5.684, "c": 5.688, "beta": 120.38}, "sites": [["Si", "4g", 0, 0.2439, 0], ["Se", "4i", 0.3734, 0, 0.6543], ["S", "4i", 0.1137, 0, 0.9046]], "relaxed_in": "r²SCAN+rVV10", "starting_structure": "a calculated one from the Open Quantum Materials Database"}, "ground_state": {"method": "r²SCAN+rVV10", "program": "our DFT code", "energy_above_hull_meV_per_atom": 15, "magnetic_order": "none"}, "notes_on_the_results": {"notes": ["VASP then ran HSE06 on three of the defect's structures and on the perfect cell, with the atoms held. Those are the states that were stable in r²SCAN or might become so, and the hybrid hasn't tested any other charge. The valence-band top is the perfect cell's highest level, moved by r²SCAN's step from its k-point to the true top, and the gap of 3.1 eV is HSE06's by our DFT code.", "As the Fermi level rises through the gap, the defect's charge goes from +1 to 0, then −1. (+1/0) lies 1.70 eV above the valence-band top and 1.44 eV below the conduction-band bottom. (0/−1) lies 1.99 eV above the valence-band top and 1.15 eV below the conduction-band bottom.", "Counting from the valence-band top, the study from r²SCAN+rVV10's energies, in the same gap, has (+1/0) at 1.52 eV; (0/−1) at 2.00 eV.", "At a charge of +1, it has 2 S at 2.06 Å and 2 Se at 2.23 Å, where Si had 2 S at 2.14 Å and 2 Se at 2.28 Å. At a charge of 0, with one unpaired electron and 81% of the atoms' spin on two Se, one P and one S, it has 2 S at 2.15 Å and 2 Se at 2.36 Å, where Si had 2 S at 2.14 Å and 2 Se at 2.28 Å. At a charge of −1, it has 2 S at 2.19 to 2.25 Å and 1 Se at 2.30 Å, where Si had 2 S at 2.14 Å and 2 Se at 2.28 Å (of which 1 Se is now 2.88 Å away), and lies 0.7 Å off the site, and 2 Se atoms have moved 0.6 to 0.8 Å off their sites.", "At a charge of −1 at least one starting structure didn't settle, or rearranged the whole cell, and is left out.", "HSE06 often makes so wide a gap too narrow, by a few tenths of an eV or, in the widest, by over 2 eV, so levels may lie further from one edge or both than is given, and one just inside the true gap may be missed."]}, "run_times": {"this_property": ["Our DFT code, r²SCAN single point, 2 runs (6 atoms): 7 s (60 k-points) and 10 s (245 k-points) on 4 vCPUs (AMD EPYC).", "Our DFT code, r²SCAN single point with band energies, 4 runs (6 atoms): from 6 s (60 k-points, bands at 15 k-points) to 10 s (60 k-points, bands at 118 k-points) on 4 vCPUs (AMD EPYC), summing to 30 s.", "Our DFT code, HSE06 single point with band energies, 2 runs (6 atoms, 60 k-points): 33 s (bands at 3 k-points) and 37 s (bands at 1 k-point) on 16 vCPUs (AMD EPYC).", "Our DFT code, r²SCAN DFPT Γ-point phonons, permittivity and Born charges with their ground state (6 atoms, 120 k-points, further k-points of its own for the field's response): 21 s on 16 vCPUs (AMD EPYC).", "pydefect, finite-size charge corrections, 12 runs: 2 to 3 s each on 4 vCPUs (AMD EPYC), summing to 32 s.", "Its runs, timed or not, include those on the perfect crystal, and the semilocal search for the defect's structures."]}}